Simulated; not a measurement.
{"subject": "A step of wet etching: the Ge–O bond of GeCl₂(OH)–OGeH₃, attacked in water by H₂O₂, keeping its O–O bond, with 3 further water molecules", "context": "The cluster is a free molecule that stands for one site of GeO₂, with no lattice to hold it. The etchant is met in peroxide baths. Clusters and etchants are crossed systematically, so this needn't be a workable etch, and one step's rate isn't a film's etch rate.", "cluster_smiles": "[OH][Ge:1]([Cl])([Cl])[O:2][GeH3]", "etchant_smiles": "[OH:3]O", "numbered_atoms": "1 is the centre, 2 leaves it, and 3 or an atom like it attacks. Protons on N, O, S and halogens are free to move, so the names are of the starting forms.", "total_charge": 0, "method": {"search": "A learned potential (OrbMol-v2), with a correction for the solvent that we fitted to DFT, searched at random for the complexes, intermediates and saddles, with protons passing directly or by way of the other molecules. It kept only paths on which the named etchant breaks the named bond, though a water may bind the centre too, and which leave the cluster's other bonds whole. So an attack by another of the molecules, on another bond or on a capping group may be faster. Most of that search ran on a quicker network that we taught to copy the potential, which then refined the lowest. All structures are closed shells, so no path by way of radicals, or of the solid's own electrons and holes, was searched.", "structures_and_vibrations": "B3LYP-D4 in PySCF, in a C-PCM continuum of water with SMD's radii (but at least 2 Å for metals), then converged the lowest candidates, followed each saddle downhill to both its ends by relaxations in short steps, and gave the vibrations, by differences of its forces. Its basis is def2-SVP on H to F, and def2-TZVP on heavier atoms without the main groups' f functions, with diffuse functions on N, chalcogens and halogens. Every structure, vibration and energy here is from DFT or beyond. ", "energies": "Final energies are single points by PySCF, in the def2-TZVPD basis with density fitting, in SMD's continuum of water at 25 °C, with SMD18's radii for Br and I and at least 2 Å for each metal. Elements past Kr have def2's scalar-relativistic core potentials, and there is no other relativity, no spin–orbit coupling and no counterpoise correction. The second continuum is C-PCM, with 1.2 times the van der Waals radii (1.32 Å for H, and at least 2.4 Å for metals) and no surface tensions. The values in a vacuum are on the same structures. There most ions with two or more negative charges don't bind their last electrons, which only the basis holds in. CCSD(T) is a composite estimate of its basis limit in a vacuum, with ωB97M-V's solvation energy added: Hartree–Fock in quadruple zeta, MP2's correlation extrapolated from triple and quadruple zeta (both by PySCF), and Psi4's DLPNO-CCSD(T) less its local MP2 in triple zeta, with its normal cut-offs, but for a tight one on pairs and looser ones on triples. The bases are jun-cc-pV(n+d)Z for H, B to F and Al to Cl, cc-pwCVnZ for the d block, and aug-cc-pwCVnZ less its highest diffuse shell for the heavier p block, with core potentials from Cu on. The d block's outer cores and the heavier p block's d shells are correlated, and other cores are frozen. On 14 small reactions of ours, the local approximation was 0.014 eV (0.6% of their mean size) from canonical CCSD(T) on average, and at most 0.04 eV (3%), and bound every complex a little too weakly.", "charges_and_bond_orders": "Charges, Wiberg's bond orders (both in intrinsic atomic orbitals) and frontier levels are ωB97M-V's in SMD. Atoms are numbered by their lines in that point's own structure, and angles are in degrees.", "free_energies": "A free energy adds to each method's energy the zero-point and thermal terms of a rigid rotor and harmonic oscillator, with Grimme's free-rotor entropy for soft modes, at 1 mol/L. Each state is the lowest arrangement that was found for it, with no symmetry number or entropy of conformers, so values are for one bond. Changes of conformer and of hydrogen bonds, the moves of protons away from an intermediate's centre or within the reactants' and products' complexes, and a metal's uptake of water are all taken to be fast.", "barriers_and_rates": "The barrier is the largest rise in free energy along the path, from the separate reactants, their complex, or any intermediate that is reached before that rise's top. B3LYP-D4, with estimated thermal terms, judges which minima off the path are so reached. But where such a minimum seemed deep enough to raise the barrier, and its way in lay within about 30 kJ/mol of that top, ωB97M-V at 25 °C settles it for all methods. Every method's barrier is along the path that is lowest by ωB97M-V, which needn't be its own lowest. Rates are Eyring's, with no tunnelling or recrossing. The continuum is that of pure water at 25 °C at every temperature, which is a rough stand-in for a hot or concentrated bath, and its own entropy is counted in the energy. Bringing molecules together costs a gas's entropy here, so a barrier from the separate reactants probably grows too fast with temperature, by roughly 15 kJ/mol in 100 K, and these rates give no reliable activation energy."}, "known_errors": "These calculations missed their check against measurements, in every method. On 31 measured rates of molecules in water, ωB97M-V's barriers are 13 kJ/mol (17%) off on average, which is over a hundredfold in rate. It orders 49 of 53 clearly different pairs of molecules' rates rightly, but its differences are about as far off as the measured ones are large. Against 19 etch rates of Si, Ge and their compounds, each taken as one site's barrier, it's 27 kJ/mol (30%) off, and orders only 16 of 21 clear pairs rightly, so it doesn't predict selectivities. Its 22 activation energies are 30 kJ/mol (51%) too low on average. No molecule tested an oxidation, fluoride's attack on Si, or any bond of Si or Ge but Si–O, and nothing tested HfO₂, ZrO₂, a low-k film or any III–V compound but AlN. In our own tests, three new searches in place of the one, with an earlier and less thorough way of following them up, moved 102 barriers by 4 kJ/mol (6%) on average, 13 of them by over 10, and by at most 26. Converging and vibrating the structures again in a triple-zeta basis on every atom moved 21 smaller cases' barriers by 1.2 kJ/mol (1.4%) on average, and by at most 4. The forces leave out the grid's response. Adding it, on a finer grid, moved 34 structures' free energies by 0.3 kJ/mol on average (0.4% of a typical barrier), and by at most 3.", "separate_reactants": {"about": "The zero of every level is the cluster alone at 1 mol/L, and the etchant together with its waters at 1 mol/L, each in the continuum.", "cluster": {"centre": "Ge2", "centre's_charge": 1.45, "centre's_neighbours": [{"atoms": "Ge2–O5", "group": "O(Ge), which leaves", "length_ang": 1.736, "bond_order": 0.85, "charge": -0.92, "hydrogen_bonds_accepted": 0}, {"atoms": "Ge2–O1", "group": "OH", "length_ang": 1.766, "bond_order": 0.8, "charge": -0.84, "hydrogen_bonds_accepted": 0, "angle_from_the_leaving_atom": 105}, {"atoms": "Ge2–Cl3", "group": "Cl", "length_ang": 2.168, "bond_order": 0.84, "charge": -0.33, "hydrogen_bonds_accepted": 0, "angle_from_the_leaving_atom": 112}, {"atoms": "Ge2–Cl4", "group": "Cl", "length_ang": 2.168, "bond_order": 0.84, "charge": -0.33, "hydrogen_bonds_accepted": 0, "angle_from_the_leaving_atom": 112}], "highest_filled_eV": -11.088, "lowest_empty_eV": 0.203, "imaginary_modes_counted_as_real_per_cm": ["27i"]}, "etchant_with_its_waters": {"molecules": "H₂O₂ + 3 H₂O", "highest_filled_eV": -10.452}}, "mechanism": "associative: the centre takes a new group, and the bond breaks afterwards", "lowest_path_found": [{"point": "the reactants' complex", "molecules": "Ge₂H₄O₂Cl₂ + H₂O₂ + 3 H₂O", "free_energy_at_25_C_kJ_per_mol": {"ωB97M-V": 21.7, "PBE0-D3(BJ)": 16.8, "r²SCAN-D4": 15.0, "LC-ωPBE-D3(BJ)": 21.7, "ωB97M-V in C-PCM": 22.1}, "energy_without_thermal_terms_by_ωB97M-V_kJ_per_mol": -37.9, "centre": "Ge2", "centre's_charge": 1.44, "centre's_neighbours": [{"atoms": "Ge2–O5", "group": "O(Ge), which leaves", "length_ang": 1.748, "bond_order": 0.82, "charge": -0.9, "hydrogen_bonds_accepted": 1}, {"atoms": "Ge2–O1", "group": "OH", "length_ang": 1.756, "bond_order": 0.81, "charge": -0.83, "hydrogen_bonds_accepted": 1, "angle_from_the_leaving_atom": 108}, {"atoms": "Ge2–Cl3", "group": "Cl", "length_ang": 2.164, "bond_order": 0.86, "charge": -0.32, "hydrogen_bonds_accepted": 0, "angle_from_the_leaving_atom": 110}, {"atoms": "Ge2–Cl4", "group": "Cl", "length_ang": 2.167, "bond_order": 0.85, "charge": -0.32, "hydrogen_bonds_accepted": 0, "angle_from_the_leaving_atom": 110}]}, {"point": "saddle 1", "what": "Between the two ends of its descents, Ge2–O7 forms and H16 moves from O7 to O10.", "unstable_mode_per_cm": "397i", "that_mode_mostly_changes": ["O10–H16", "O7–H16"], "free_energy_at_25_C_kJ_per_mol": {"ωB97M-V": 34.4, "PBE0-D3(BJ)": 34.1, "r²SCAN-D4": 20.0, "LC-ωPBE-D3(BJ)": 37.2, "ωB97M-V in C-PCM": 32.4}, "energy_without_thermal_terms_by_ωB97M-V_kJ_per_mol": -18.8, "note": "By ωB97M-V, with the thermal terms, it lies under a neighbouring minimum, and so is no barrier from that side.", "centre": "Ge2", "centre's_charge": 1.42, "centre's_neighbours": [{"atoms": "Ge2–O5", "group": "O(Ge), which leaves", "length_ang": 1.786, "bond_order": 0.73, "charge": -0.9, "hydrogen_bonds_accepted": 2}, {"atoms": "Ge2–O1", "group": "OH", "length_ang": 1.788, "bond_order": 0.77, "charge": -0.85, "hydrogen_bonds_accepted": 0, "angle_from_the_leaving_atom": 121}, {"atoms": "Ge2–Cl3", "group": "Cl", "length_ang": 2.266, "bond_order": 0.7, "charge": -0.43, "hydrogen_bonds_accepted": 0, "angle_from_the_leaving_atom": 97}, {"atoms": "Ge2–Cl4", "group": "Cl", "length_ang": 2.194, "bond_order": 0.81, "charge": -0.34, "hydrogen_bonds_accepted": 0, "angle_from_the_leaving_atom": 118}, {"atoms": "Ge2–O7", "group": "OH(O)", "length_ang": 2.096, "bond_order": 0.35, "charge": -0.42, "hydrogen_bonds_accepted": 0, "angle_from_the_leaving_atom": 84}], "other_changing_bonds": [{"atoms": "O7–H16", "length_ang": 1.176, "bond_order": 0.45}, {"atoms": "O10–H16", "length_ang": 1.244, "bond_order": 0.39}], "other_imaginary_modes_counted_as_real_per_cm": ["40i"]}, {"point": "intermediate 1", "what": "an adduct", "molecules": "Ge₂H₅O₄Cl₂⁻ + H₃O⁺ + 2 H₂O", "free_energy_at_25_C_kJ_per_mol": {"ωB97M-V": 41.1, "PBE0-D3(BJ)": 38.1, "r²SCAN-D4": 24.2, "LC-ωPBE-D3(BJ)": 45.3, "ωB97M-V in C-PCM": 42.1}, "energy_without_thermal_terms_by_ωB97M-V_kJ_per_mol": -28.6, "centre": "Ge2", "centre's_charge": 1.43, "centre's_neighbours": [{"atoms": "Ge2–O5", "group": "O(Ge), which leaves", "length_ang": 1.795, "bond_order": 0.72, "charge": -0.9, "hydrogen_bonds_accepted": 1}, {"atoms": "Ge2–O1", "group": "OH", "length_ang": 1.808, "bond_order": 0.72, "charge": -0.82, "hydrogen_bonds_accepted": 1, "angle_from_the_leaving_atom": 125}, {"atoms": "Ge2–Cl3", "group": "Cl", "length_ang": 2.206, "bond_order": 0.8, "charge": -0.37, "hydrogen_bonds_accepted": 0, "angle_from_the_leaving_atom": 116}, {"atoms": "Ge2–Cl4", "group": "Cl", "length_ang": 2.348, "bond_order": 0.61, "charge": -0.49, "hydrogen_bonds_accepted": 0, "angle_from_the_leaving_atom": 93}, {"atoms": "Ge2–O7", "group": "O(O)", "length_ang": 1.943, "bond_order": 0.49, "charge": -0.48, "hydrogen_bonds_accepted": 1, "angle_from_the_leaving_atom": 88}]}, {"point": "saddle 2", "what": "Between the two ends of its descents, H20 moves from O10 to O5.", "unstable_mode_per_cm": "561i", "that_mode_mostly_changes": ["O5–H20", "O10–H20"], "free_energy_at_25_C_kJ_per_mol": {"ωB97M-V": 39.8, "PBE0-D3(BJ)": 37.0, "r²SCAN-D4": 21.1, "LC-ωPBE-D3(BJ)": 45.7, "ωB97M-V in C-PCM": 34.8}, "energy_without_thermal_terms_by_ωB97M-V_kJ_per_mol": -18.1, "note": "By ωB97M-V, with the thermal terms, it lies under a neighbouring minimum, and so is no barrier from that side.", "centre": "Ge2", "centre's_charge": 1.43, "centre's_neighbours": [{"atoms": "Ge2–O5", "group": "O(Ge), which leaves", "length_ang": 1.881, "bond_order": 0.56, "charge": -0.84, "hydrogen_bonds_accepted": 1}, {"atoms": "Ge2–O1", "group": "OH", "length_ang": 1.808, "bond_order": 0.71, "charge": -0.83, "hydrogen_bonds_accepted": 1, "angle_from_the_leaving_atom": 89}, {"atoms": "Ge2–Cl3", "group": "Cl", "length_ang": 2.357, "bond_order": 0.6, "charge": -0.5, "hydrogen_bonds_accepted": 0, "angle_from_the_leaving_atom": 176}, {"atoms": "Ge2–Cl4", "group": "Cl", "length_ang": 2.215, "bond_order": 0.78, "charge": -0.37, "hydrogen_bonds_accepted": 0, "angle_from_the_leaving_atom": 92}, {"atoms": "Ge2–O7", "group": "O(O)", "length_ang": 1.854, "bond_order": 0.68, "charge": -0.51, "hydrogen_bonds_accepted": 0, "angle_from_the_leaving_atom": 95}], "other_changing_bonds": [{"atoms": "O5–H20", "length_ang": 1.219, "bond_order": 0.41}, {"atoms": "O10–H20", "length_ang": 1.199, "bond_order": 0.43}]}, {"point": "intermediate 2", "what": "an adduct", "molecules": "Ge₂H₆O₄Cl₂ + 3 H₂O", "free_energy_at_25_C_kJ_per_mol": {"ωB97M-V": 38.3, "PBE0-D3(BJ)": 40.3, "r²SCAN-D4": 26.7, "LC-ωPBE-D3(BJ)": 46.6, "ωB97M-V in C-PCM": 32.8}, "energy_without_thermal_terms_by_ωB97M-V_kJ_per_mol": -26.0, "centre": "Ge2", "centre's_charge": 1.43, "centre's_neighbours": [{"atoms": "Ge2–O5", "group": "OH(Ge), which leaves", "length_ang": 1.935, "bond_order": 0.49, "charge": -0.78, "hydrogen_bonds_accepted": 0}, {"atoms": "Ge2–O1", "group": "OH", "length_ang": 1.801, "bond_order": 0.72, "charge": -0.82, "hydrogen_bonds_accepted": 1, "angle_from_the_leaving_atom": 87}, {"atoms": "Ge2–Cl3", "group": "Cl", "length_ang": 2.319, "bond_order": 0.64, "charge": -0.47, "hydrogen_bonds_accepted": 0, "angle_from_the_leaving_atom": 177}, {"atoms": "Ge2–Cl4", "group": "Cl", "length_ang": 2.207, "bond_order": 0.79, "charge": -0.36, "hydrogen_bonds_accepted": 0, "angle_from_the_leaving_atom": 89}, {"atoms": "Ge2–O7", "group": "O(O)", "length_ang": 1.847, "bond_order": 0.69, "charge": -0.5, "hydrogen_bonds_accepted": 0, "angle_from_the_leaving_atom": 94}]}, {"point": "saddle 3", "what": "Between the two ends of its descents, Ge2–O5 breaks.", "unstable_mode_per_cm": "91i", "that_mode_mostly_changes": ["Ge2–O5"], "free_energy_at_25_C_kJ_per_mol": {"ωB97M-V": 55.2, "PBE0-D3(BJ)": 56.5, "r²SCAN-D4": 48.7, "LC-ωPBE-D3(BJ)": 62.2, "ωB97M-V in C-PCM": 51.3}, "energy_without_thermal_terms_by_ωB97M-V_kJ_per_mol": -8.4, "centre": "Ge2", "centre's_charge": 1.42, "centre's_neighbours": [{"atoms": "Ge2–O5", "group": "OH(Ge), which leaves", "length_ang": 2.481, "bond_order": 0.17, "charge": -0.83, "hydrogen_bonds_accepted": 0}, {"atoms": "Ge2–O1", "group": "OH", "length_ang": 1.767, "bond_order": 0.82, "charge": -0.83, "hydrogen_bonds_accepted": 0, "angle_from_the_leaving_atom": 75}, {"atoms": "Ge2–Cl3", "group": "Cl", "length_ang": 2.161, "bond_order": 0.86, "charge": -0.3, "hydrogen_bonds_accepted": 0, "angle_from_the_leaving_atom": 84}, {"atoms": "Ge2–Cl4", "group": "Cl", "length_ang": 2.197, "bond_order": 0.81, "charge": -0.37, "hydrogen_bonds_accepted": 0, "angle_from_the_leaving_atom": 172}, {"atoms": "Ge2–O8", "group": "O(O)", "length_ang": 1.822, "bond_order": 0.67, "charge": -0.48, "hydrogen_bonds_accepted": 1, "angle_from_the_leaving_atom": 81}]}, {"point": "the products' complex", "molecules": "GeH₂O₃Cl₂ + GeH₄O + 3 H₂O", "free_energy_at_25_C_kJ_per_mol": {"ωB97M-V": 37.8, "PBE0-D3(BJ)": 30.6, "r²SCAN-D4": 24.1, "LC-ωPBE-D3(BJ)": 39.3, "ωB97M-V in C-PCM": 35.8}, "energy_without_thermal_terms_by_ωB97M-V_kJ_per_mol": -17.8, "centre": "Ge2", "centre's_charge": 1.43, "centre's_neighbours": [{"atoms": "Ge2–O5", "group": "OH(Ge), which leaves", "length_ang": 3.647, "bond_order": 0, "charge": -0.81, "hydrogen_bonds_accepted": 2}, {"atoms": "Ge2–O1", "group": "OH", "length_ang": 1.743, "bond_order": 0.87, "charge": -0.86, "hydrogen_bonds_accepted": 0}, {"atoms": "Ge2–Cl3", "group": "Cl", "length_ang": 2.154, "bond_order": 0.87, "charge": -0.31, "hydrogen_bonds_accepted": 0}, {"atoms": "Ge2–Cl4", "group": "Cl", "length_ang": 2.149, "bond_order": 0.9, "charge": -0.3, "hydrogen_bonds_accepted": 0}, {"atoms": "Ge2–O8", "group": "O(O)", "length_ang": 1.814, "bond_order": 0.69, "charge": -0.49, "hydrogen_bonds_accepted": 1}]}], "barrier": {"at_25_C_kJ_per_mol": {"ωB97M-V": 55.2, "PBE0-D3(BJ)": 56.5, "r²SCAN-D4": 48.7, "LC-ωPBE-D3(BJ)": 62.2, "ωB97M-V in C-PCM": 51.3}, "range_over_the_methods_kJ_per_mol": 13.5, "that_range_as_percent_of_ωB97M-V's_barrier": 24, "by_ωB97M-V_it_runs": "from the separate reactants to saddle 3", "its_parts_by_ωB97M-V_kJ_per_mol": {"energy_in_a_vacuum": -59.8, "the_continuum": 51.4, "zero_point_energy": 6.6, "thermal_enthalpy": -2.0, "minus_T_times_entropy": 59.0}, "the_same_rise_by_the_structures'_B3LYP-D4_kJ_per_mol": 55.1}, "rates": [{"celsius": 25, "barrier_by_ωB97M-V_kJ_per_mol": 55.2, "log10_of_the_rate_per_second_with_1_mol_per_L_of_etchant": {"ωB97M-V": 3.1, "PBE0-D3(BJ)": 2.9, "r²SCAN-D4": 4.3, "LC-ωPBE-D3(BJ)": 1.9, "ωB97M-V in C-PCM": 3.8}, "log10_of_the_dilute_rate_constant_from_the_separate_reactants_by_ωB97M-V_L_per_mol_s": 3.1}, {"celsius": 80, "barrier_by_ωB97M-V_kJ_per_mol": 66.5, "log10_of_the_rate_per_second_with_1_mol_per_L_of_etchant": {"ωB97M-V": 3.0, "PBE0-D3(BJ)": 2.8, "r²SCAN-D4": 4.0, "LC-ωPBE-D3(BJ)": 2.0, "ωB97M-V in C-PCM": 3.6}}], "other_minima": [{"point": "intermediate 3", "what": "an adduct", "molecules": "Ge₂H₆O₃Cl₂ + H₂O₂ + 2 H₂O", "free_energy_at_25_C_kJ_per_mol": {"ωB97M-V": 23.3, "PBE0-D3(BJ)": 23.9, "r²SCAN-D4": 16.0, "LC-ωPBE-D3(BJ)": 27.1, "ωB97M-V in C-PCM": 24.1}, "energy_without_thermal_terms_by_ωB97M-V_kJ_per_mol": -43.7, "centre": "Ge2", "centre's_charge": 1.44, "centre's_neighbours": [{"atoms": "Ge2–O5", "group": "O(Ge), which leaves", "length_ang": 1.775, "bond_order": 0.75, "charge": -0.9, "hydrogen_bonds_accepted": 1}, {"atoms": "Ge2–O1", "group": "OH", "length_ang": 1.8, "bond_order": 0.73, "charge": -0.81, "hydrogen_bonds_accepted": 1, "angle_from_the_leaving_atom": 121}, {"atoms": "Ge2–Cl3", "group": "Cl", "length_ang": 2.196, "bond_order": 0.81, "charge": -0.35, "hydrogen_bonds_accepted": 0, "angle_from_the_leaving_atom": 117}, {"atoms": "Ge2–Cl4", "group": "Cl", "length_ang": 2.319, "bond_order": 0.64, "charge": -0.47, "hydrogen_bonds_accepted": 0, "angle_from_the_leaving_atom": 95}, {"atoms": "Ge2–O9", "group": "OH₂", "length_ang": 2.018, "bond_order": 0.41, "charge": -0.69, "hydrogen_bonds_accepted": 0, "angle_from_the_leaving_atom": 89}]}], "net_reaction": {"about": "That bond's reaction with the neutral reagent, between separate molecules in the continuum with no explicit water, each at 1 mol/L but for water, which is pure. Against eight measured equilibria, ωB97M-V's net reactions are 28 kJ/mol (109%) too favourable for the four in which HF replaces a borate's OH, and 6 (47%) off on average for the rest.", "smiles": "OO + [OH][Ge]([Cl])([Cl])[O][GeH3] >> O[O][Ge]([OH])([Cl])[Cl] + [OH][GeH3]", "free_energy_at_25_C_kJ_per_mol": {"ωB97M-V": 25.5, "PBE0-D3(BJ)": 26.4, "r²SCAN-D4": 20.7, "LC-ωPBE-D3(BJ)": 29.2, "CCSD(T)": 25.3, "ωB97M-V in C-PCM": 24.9}, "energy_without_thermal_terms_by_ωB97M-V_kJ_per_mol": 30.6}, "other_saddles_or_held_points": {"about": "These are the structures' own B3LYP-D4 energies, with no thermal terms, above the reactants' complex. None is on the paths above.", "list": [{"between": ["the reactants' complex", "intermediate 3"], "is_a_saddle": true, "energy_kJ_per_mol": 24.5, "changing_bonds_ang": ["Ge–O 2.75"]}, {"between": ["an adduct", "an adduct"], "is_a_saddle": true, "energy_kJ_per_mol": 28.9, "changing_bonds_ang": ["Ge–O 2.63"]}, {"between": ["intermediate 3", "an adduct"], "is_a_saddle": true, "energy_kJ_per_mol": 43.7, "changing_bonds_ang": ["Ge–O 2.80"]}, {"between": ["intermediate 2", "an adduct"], "is_a_saddle": true, "energy_kJ_per_mol": 44.9, "changing_bonds_ang": ["Ge–O 2.88"]}, {"between": ["the products' complex", "an adduct"], "is_a_saddle": true, "energy_kJ_per_mol": 53.2, "changing_bonds_ang": ["Ge–O 2.65"]}, {"between": ["the reactants' complex", "an adduct"], "is_a_saddle": true, "energy_kJ_per_mol": 54.3, "changing_bonds_ang": ["Ge–O 3.16", "Ge–O 2.10"]}, {"between": ["an adduct", "an adduct"], "is_a_saddle": true, "energy_kJ_per_mol": 58.5, "changing_bonds_ang": ["O–H 1.54", "O–H 1.55", "O–H 1.21", "O–H 1.02", "O–H 1.21", "O–H 1.02"]}, {"between": ["intermediate 3", "an adduct"], "is_a_saddle": true, "energy_kJ_per_mol": 61.5, "changing_bonds_ang": ["O–H 1.61", "O–H 1.27", "O–H 1.16"]}, {"between": ["the products' complex", "an adduct"], "is_a_saddle": true, "energy_kJ_per_mol": 61.7, "changing_bonds_ang": ["Ge–O 2.74"]}]}, "starts_in_the_search": 10121, "series": ["Ge–OGeH₃, with OH or Cl on the centre, in which what changes is the number of Cl groups on the centre", "GeCl₂(OH)–OGeH₃ with each etchant"], "structures_ang": {"the separate cluster": ["O 2.680 0.138 0.016", "Ge 1.029 0.119 -0.609", "Cl 0.608 1.936 -1.713", "Cl 0.748 -1.526 -1.992", "O 0.010 -0.037 0.787", "Ge -1.814 -0.193 1.002", "H 3.353 0.245 -0.679", "H -2.238 -1.447 0.227", "H -1.949 -0.330 2.520", "H -2.428 1.096 0.440"], "the reactants' complex": ["O -0.735 0.747 1.190", "Ge 0.957 0.954 0.769", "Cl 2.057 -0.894 1.003", "Cl 1.895 2.419 2.060", "O 1.032 1.474 -0.899", "Ge 2.116 2.722 -1.732", "O -2.377 -0.348 -0.698", "O -1.672 -1.568 -0.996", "O -1.211 -0.927 3.128", "O 0.254 -0.612 -2.562", "O -1.192 -2.961 1.345", "H -0.889 0.153 2.000", "H 3.555 2.396 -1.315", "H 1.821 2.457 -3.209", "H 1.638 4.092 -1.236", "H -1.802 0.073 -0.007", "H 0.546 0.175 -2.048", "H -0.465 -1.030 3.739", "H -1.206 -1.744 2.561", "H -0.108 -0.256 -3.387", "H -0.945 -1.262 -1.616", "H -1.338 -2.480 0.496", "H -1.936 -3.579 1.414"], "saddle 1": ["O 0.283 -2.442 2.308", "Ge 1.058 -1.541 0.972", "Cl 2.281 -3.337 0.330", "Cl 2.779 -0.253 1.406", "O 0.203 -1.292 -0.577", "Ge -0.343 -2.549 -1.808", "O -0.052 0.127 1.590", "O -1.425 -0.014 1.173", "O -1.749 3.705 0.686", "O 0.505 2.256 0.586", "O 0.826 1.120 -1.800", "H -0.298 -1.855 2.820", "H 0.853 -2.836 -2.723", "H -1.480 -1.810 -2.525", "H -0.819 -3.779 -1.028", "H 0.247 1.171 1.137", "H -1.309 -0.374 0.265", "H -1.777 4.453 0.068", "H -2.510 3.155 0.439", "H 0.668 1.981 -0.362", "H -0.324 2.811 0.586", "H 1.740 1.076 -2.120", "H 0.643 0.227 -1.424"], "intermediate 1": ["O 1.238 -1.229 1.289", "Ge -0.256 -0.233 1.497", "Cl -0.637 0.695 3.461", "Cl -1.467 -2.169 2.043", "O -1.392 0.221 0.184", "Ge -3.227 0.138 0.161", "O 0.879 1.239 0.931", "O 0.101 2.433 0.706", "O 3.086 -1.320 -0.741", "O 1.952 0.897 -1.346", "O -0.320 0.266 -2.340", "H 1.066 -2.141 1.576", "H -3.591 1.297 -0.776", "H -3.617 -1.229 -0.414", "H -3.717 0.352 1.597", "H 1.577 1.074 -0.396", "H -0.652 2.087 0.180", "H 3.989 -1.242 -0.395", "H 2.500 -1.374 0.053", "H 2.502 0.043 -1.223", "H 1.108 0.628 -1.867", "H -0.763 0.192 -1.457", "H -0.359 -0.624 -2.725"], "saddle 2": ["O -2.055 -0.650 -0.518", "Ge -0.597 -0.782 -1.579", "Cl -1.901 -0.129 -3.430", "Cl -0.222 -2.787 -2.444", "O 0.441 -1.165 -0.056", "Ge 2.152 -1.875 -0.036", "O 0.448 0.646 -2.133", "O 1.650 0.897 -1.381", "O -2.416 -0.095 2.134", "O 0.163 0.339 1.816", "O 0.671 2.637 0.515", "H -2.830 -0.416 -1.053", "H 2.695 -1.836 -1.464", "H 2.910 -0.969 0.940", "H 1.973 -3.305 0.493", "H 0.312 1.249 1.447", "H 1.344 1.554 -0.707", "H -2.416 -0.311 1.170", "H -2.987 0.684 2.223", "H 0.289 -0.404 0.884", "H -0.807 0.279 2.069", "H 1.282 3.289 0.894", "H -0.100 3.148 0.217"], "intermediate 2": ["O -1.938 -0.678 -0.598", "Ge -0.541 -0.501 -1.721", "Cl -1.904 0.229 -3.450", "Cl 0.083 -2.319 -2.807", "O 0.600 -1.019 -0.246", "Ge 2.423 -1.460 -0.328", "O 0.352 1.088 -2.014", "O 1.468 1.386 -1.157", "O -2.385 -0.796 2.119", "O 0.166 0.173 1.945", "O 0.144 2.703 0.836", "H -2.765 -0.441 -1.050", "H 2.881 -1.098 -1.737", "H 3.037 -0.613 0.786", "H 2.442 -2.966 -0.044", "H 0.099 1.119 1.685", "H 1.034 1.901 -0.427", "H -2.292 -0.860 1.140", "H -2.413 -1.713 2.431", "H 0.397 -0.520 0.648", "H -0.751 -0.112 2.179", "H 0.586 3.457 1.260", "H -0.720 3.041 0.550"], "saddle 3": ["O 1.116 2.212 -2.099", "Ge 0.896 0.472 -2.308", "Cl -0.892 -0.314 -3.232", "Cl 2.417 0.155 -3.862", "O -0.633 1.115 -0.464", "Ge -2.437 0.910 -0.225", "O 2.509 -0.177 -0.278", "O 1.427 -0.738 -1.054", "O 0.959 0.686 1.702", "O -0.372 -2.420 0.301", "O -0.045 -1.516 2.860", "H 0.472 2.491 -1.418", "H -3.063 1.694 -1.383", "H -2.756 1.506 1.154", "H -2.759 -0.591 -0.296", "H 2.018 0.176 0.522", "H -0.126 0.988 0.377", "H 1.217 1.391 2.316", "H 0.633 -0.078 2.251", "H -1.253 -2.128 0.021", "H 0.246 -1.819 -0.169", "H 0.608 -2.073 3.311", "H -0.183 -1.942 1.975"], "the products' complex": ["O 0.265 0.590 -2.188", "Ge 0.656 -1.106 -2.288", "Cl -1.050 -2.419 -2.356", "Cl 1.840 -1.370 -4.062", "O -0.677 1.265 0.142", "Ge -1.435 2.920 0.376", "O 2.734 -0.933 -0.634", "O 1.568 -1.760 -0.862", "O -2.044 -0.813 1.124", "O 0.147 -2.406 1.491", "O 1.785 0.738 1.149", "H -0.128 0.853 -1.290", "H -2.784 2.914 -0.358", "H -0.412 3.868 -0.257", "H -1.595 3.133 1.889", "H 2.396 -0.291 0.072", "H -1.244 0.518 0.488", "H -1.293 -1.442 1.275", "H -2.609 -1.245 0.466", "H 0.646 -2.107 2.266", "H 0.705 -2.165 0.722", "H 1.657 0.296 2.002", "H 0.871 0.963 0.834"], "intermediate 3": ["O -0.797 -1.829 -1.536", "Ge -1.309 -0.757 -0.184", "Cl -3.284 0.204 -0.197", "Cl -2.026 -2.558 1.088", "O -0.131 -0.172 1.008", "Ge -0.314 -0.013 2.829", "O 1.705 0.013 -2.357", "O 1.604 -1.368 -2.760", "O -0.707 0.711 -1.432", "O -0.470 2.959 -0.089", "O 2.473 -0.104 0.161", "H -0.959 -2.761 -1.315", "H 0.212 -1.312 3.453", "H -1.800 0.234 3.118", "H 0.571 1.200 3.142", "H -1.266 3.514 -0.115", "H 1.551 -0.157 0.513", "H 0.189 0.520 -1.835", "H -0.626 1.592 -0.949", "H 0.737 -1.640 -2.362", "H -0.372 2.710 0.845", "H 2.892 -0.940 0.418", "H 2.125 -0.046 -1.443"]}, "run_times": ["search by a learned potential (OrbMol-v2) plus a model of solvation, 2 runs (13 to 23 atoms): 121 to 1,072 s each on 16 vCPUs (AMD EPYC).", "convergence of saddles, with the descents to their ends, by B3LYP-D4 in C-PCM water, in PySCF, 11 runs (23 atoms): 353 to 1,068 s each on 8 vCPUs (AMD EPYC, Intel Xeon).", "relaxation of the lowest candidates by B3LYP-D4 in C-PCM water, in PySCF, 5 runs (23 atoms): 369 to 587 s each on 8 vCPUs (AMD EPYC, Intel Xeon).", "vibrations by B3LYP-D4 in C-PCM water, in PySCF, 9 runs (10 to 23 atoms): 121 to 1,157 s each on 16 vCPUs (AMD EPYC, Intel Xeon).", "def2-TZVPD single points in PySCF, in four functionals in SMD water, and in ωB97M-V also in C-PCM and a vacuum, 17 runs (4 to 23 atoms): 22 to 1,351 s each on 4 vCPUs (AMD EPYC, Intel Xeon).", "search by a learned potential (OrbMol-v2) plus a model of solvation, 4 runs (4 to 10 atoms): 14 to 208 s each on 4 vCPUs (AMD EPYC).", "relaxation of the lowest candidates by B3LYP-D4 in C-PCM water, in PySCF, 5 runs (4 to 13 atoms): 19 to 227 s each on 4 vCPUs (AMD EPYC).", "vibrations by B3LYP-D4 in C-PCM water, in PySCF, 4 runs (4 to 13 atoms): 13 to 184 s each on 4 vCPUs (AMD EPYC, Intel Xeon)."]}